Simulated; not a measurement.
{"material": "amorphous Si₃N₄", "defect": "Eu in place of Si", "method": "These results are calculated by density functional theory, in the hybrid HSE06 unless a key names another functional. The film is modelled by 6 periodic cells, with no surface, which were chosen from 32 for a low energy, a wide gap and few dangling bonds. First learned NEP potentials quenched them from the melt at about 20 K/ps and a chosen density, with springs against gas molecules, and the learned PET-MAD-S 1.6 annealed those. r²SCAN then aged each by keeping whichever of over 100 local disturbances lowered it, and r²SCAN+rVV10 relaxed it to zero stress. Plain r²SCAN then relaxed its atoms once more. Each site is a random Si atom of a cell. The film only relaxes about the defect, and isn't melted or annealed with it, so an impurity that was there during growth may be bonded otherwise. Our plane-wave PAW DFT code relaxed each charge at fixed volume and spin, first in r²SCAN (500 eV) from distorted starts and from the neighbouring charges' structures, and then in HSE06 (450 eV) from the best of those, at Γ. Spin–orbit coupling and zero-point motion are left out. Charged cells have Kumagai and Oba's correction, and vertical levels that of Gake et al., both in our own code, with the film's dielectric constants from perturbation theory in r²SCAN, at Γ in one to three of its cells.", "known_error": "In our tests, mostly on vacancies, H and main-group guests in oxides and nitrides, a site's thermodynamic level in HSE06 moved by 0.05 eV in VASP at the same structures (root mean square), by 0.2 in a cell four times as large, and by 0.2 with 60% more starts, which moved a mean of six sites by 0.1. Most hardly moved, and a few by 1 eV or more. Those starts moved HSE06's vertical levels by 0.4 eV, and formation energies in both HSE06 and r²SCAN by 0.2, apart from two sites in Si₃N₄. Where we compared them, HSE06's gaps of such cells lay from about 1.5 eV under measured ones (SiO₂ and AlN) to about 1 over (Nb₂O₅), so whether a level near an edge is in a real film's gap isn't settled.", "check_against_measurements": "We found no measured level of an identified defect in an amorphous nitride. In HSE06, eleven vertical levels in amorphous oxides were 0.9 eV from measured absorption, photoemission and detrapping energies (root mean square), which misses our bar of 0.6, though an absorption also has the attraction that these leave out. The error in a change was 1.2 eV, against 2.1 for predicting none. HSE06's thermodynamic levels in two silicate glasses failed against redox potentials in melts: under 80% of pairs were in order, and changes were worse than predicting none. A melt compensates each charge and these cells don't, and the errors follow the defect's charge, by about 1 eV for each unit.", "warnings": ["Where a relaxed state has an unpaired hole on the film's anions, its spin was only tried parallel to the 4f shell's."], "definitions": "A level is the Fermi level at which two relaxed charges are equal in energy, whatever barrier lies between them. A vertical level keeps the atoms of its first charge, and has no attraction between electron and hole. Each method's edges are its own highest filled and lowest empty levels of the same cell with nothing added. They can be tail states, and they and the film's own traps can lie on the miscoordinated atoms that a fast quench leaves. U is the level at which a charge gains an electron less that at which it loses one. It is given only at sites where every carrier is on or beside the defect, and the spin on the Eu changes in both steps with no bond between anions made or broken, so its mean needn't be the difference of the mean levels. A carrier counts as spread if under about half of it lies in a sphere of 15 atoms' volume. So small a cell can't hold a shallow, hydrogen-like state. A state with no unpaired electron is spin-restricted. Each method has its own state of each charge, which is the lowest that it found, except that one with a spread carrier has to be 0.7 eV lower to count, and one with a carrier trapped elsewhere 0.5 eV. Charges that weren't tried can be lower, as the film itself can trap further carriers. A bond is any contact within 0.45 Å of the covalent radii's sum that no third atom bridges at over 80°. Formation energies have the Fermi level at the method's own valence edge, and exchange atoms with distorted bcc Eu and Si. They leave out what the glass itself gained, where undoing the defect shows a gain. If the Eu held all the change, its formal valence would be the charge plus 4. An atom's spin or share is that in its Voronoi cell.", "charges_tried": ["0", "−1", "−2"], "site": "6 of 6", "place_angstrom": [10.43, 7.3, 2.68], "bonds_of_the_Si_that_was_there_in_r2scan": "N at 1.62, N at 1.72, N at 1.75, N at 1.78 Å", "the_host_cells_atoms_by_number_of_bonds_in_r2scan": {"N": {"2": 1, "3": 60, "4": 3}, "Si": {"4": 46, "5": 2}}, "structure_before_relaxing_made_from_the_r2scan_host": {"lattice_angstrom": [[10.866, -0.088, 0.295], [-0.088, 10.494, 0.04], [0.295, 0.04, 10.724]], "positions_angstrom": {"N1": [0.56, 8.47, 8.02], "N2": [6.77, 1.31, 4.65], "N3": [5.46, 4.02, 6.15], "N4": [11.08, 0.32, 6.67], "N5": [6.6, 5.44, 7.87], "N6": [0.58, 2.93, 6.94], "N7": [1.44, 10.17, 0.39], "N8": [7.88, 6.0, 10.3], "N9": [8.5, 2.17, 2.71], "N10": [9.16, 0.1, 4.57], "N11": [7.4, 5.54, 5.11], "N12": [8.8, 4.0, 6.97], "N13": [10.14, 1.67, 0.5], "N14": [2.56, 9.46, 6.2], "N15": [0.53, 8.18, 5.36], "N16": [10.78, 8.97, 2.85], "N17": [2.85, 3.93, 5.92], "N18": [7.27, 5.29, 2.46], "N19": [3.77, 9.6, 8.88], "N20": [6.74, 8.08, 8.52], "N21": [9.9, 2.83, 4.82], "N22": [2.49, 5.02, 10.79], "N23": [3.82, 8.86, 0.98], "N24": [2.73, 0.16, 2.77], "N25": [8.17, 10.1, 2.03], "N26": [4.64, 6.51, 2.17], "N27": [5.17, 9.72, 3.69], "N28": [9.37, 2.07, 8.68], "N29": [5.74, 4.02, 1.01], "N30": [5.74, 1.39, 2.04], "N31": [5.2, 10.49, 7.02], "N32": [3.22, 2.82, 1.86], "N33": [2.08, 2.42, 10.16], "N34": [2.97, 1.57, 7.5], "N35": [4.16, 4.04, 8.75], "N36": [0.48, 3.46, 2.01], "N37": [10.99, 0.88, 2.86], "N38": [0.36, 0.39, 8.91], "N39": [8.87, 3.8, 0.54], "N40": [10.94, 6.4, 10.22], "N41": [3.0, 8.14, 3.52], "N42": [2.31, 6.0, 8.01], "N43": [2.71, 6.46, 5.18], "N44": [4.73, 4.79, 3.91], "N45": [5.19, 7.09, 4.96], "N46": [8.89, 6.88, 6.83], "N47": [2.33, 7.55, 10.11], "N48": [9.02, 7.32, 1.6], "N49": [9.65, 6.61, 4.09], "N50": [7.03, 9.1, 5.88], "N51": [7.68, 1.71, 10.8], "N52": [6.64, 2.66, 8.36], "N53": [9.05, 9.47, 7.54], "N54": [0.88, 6.53, 1.98], "N55": [0.31, 5.39, 5.89], "N56": [9.08, 8.6, 9.98], "N57": [6.46, 8.27, 0.68], "N58": [6.57, 10.36, 9.38], "N59": [4.82, 1.87, 10.21], "N60": [4.96, 6.52, 9.99], "N61": [7.26, 7.85, 3.43], "N62": [4.25, 1.96, 4.33], "N63": [1.7, 2.18, 4.42], "N64": [8.2, 1.24, 6.52], "Si65": [0.89, 9.34, 6.56], "Si66": [2.95, 9.13, 10.43], "Si67": [10.32, 6.74, 5.67], "Si68": [1.88, 3.47, 0.88], "Si69": [6.73, 0.32, 6.06], "Si70": [2.07, 5.41, 6.33], "Si71": [3.76, 9.37, 2.68], "Si72": [5.75, 5.49, 5.22], "Si73": [10.85, 1.45, 8.01], "Si74": [4.27, 3.53, 5.05], "Si75": [6.41, 1.53, 9.67], "Si76": [9.79, 2.87, 1.7], "Si77": [5.62, 3.99, 7.84], "Si78": [1.17, 6.35, 0.41], "Si79": [3.48, 2.45, 9.13], "Si80": [1.11, 10.22, 2.11], "Si81": [9.62, 10.22, 3.07], "Si82": [3.46, 5.54, 9.41], "Si83": [9.39, 6.96, 10.65], "Si84": [1.24, 7.14, 8.8], "Si85": [5.44, 9.52, 8.44], "Si86": [6.53, 6.42, 9.26], "Si87": [8.01, 6.3, 3.68], "Si88": [8.48, 1.75, 4.43], "Si89": [5.54, 5.07, 2.37], "Si90": [2.92, 1.78, 3.28], "Si91": [7.44, 4.7, 0.83], "Si92": [7.69, 8.43, 1.91], "Si93": [6.12, 8.46, 4.52], "Si94": [4.84, 7.47, 0.77], "Si95": [11.19, 2.34, 3.77], "Si96": [7.95, 5.44, 6.74], "Si97": [9.18, 2.37, 10.31], "Si98": [4.79, 2.54, 1.08], "Si99": [10.35, 3.78, 6.24], "Si100": [3.87, 6.66, 3.83], "Si101": [8.17, 2.56, 7.61], "Si102": [7.41, 8.99, 9.97], "Si103": [7.93, 8.29, 7.11], "Si104": [7.45, 1.14, 1.7], "Si105": [10.16, 9.35, 8.9], "Si106": [2.25, 8.09, 5.03], "Si107": [3.48, 10.44, 7.3], "Si108": [5.49, 0.96, 3.66], "Si109": [2.04, 2.47, 6.17], "Si110": [0.99, 1.05, 10.33], "Si111": [9.46, 0.06, 6.2], "Eu112": [10.43, 7.3, 2.68]}}, "gap_in_hse06_ev": 3.91, "gap_in_r2scan_ev": 3.02, "levels": [{"charges": "0/−1", "above_valence_edge_in_hse06_ev": 0.37, "below_conduction_edge_in_hse06_ev": 3.54, "above_valence_edge_in_r2scan_ev": -0.16, "notes_on_hse06": ["Here the spin changes on the atoms beside the Eu, and hardly on the Eu itself."]}, {"charges": "−1/−2", "above_valence_edge_in_hse06_ev": 3.13, "below_conduction_edge_in_hse06_ev": 0.79, "above_valence_edge_in_r2scan_ev": 2.2}], "vertical_levels": [{"from_charge": "0", "to_charge": "−1", "above_valence_edge_in_hse06_ev": 1.61, "below_conduction_edge_in_hse06_ev": 2.3}, {"from_charge": "−1", "to_charge": "−2", "above_valence_edge_in_hse06_ev": 3.8, "below_conduction_edge_in_hse06_ev": 0.11}, {"from_charge": "−2", "to_charge": "−1", "above_valence_edge_in_hse06_ev": 2.41, "below_conduction_edge_in_hse06_ev": 1.5}], "states_in_hse06": [{"charge": "0", "unpaired_electrons": 7, "carriers": "on or beside the defect", "lowest_of_the_charges_tried_at_fermi_levels": "below 0.37 eV", "formation_energy_in_r2scan_ev": 3.68, "bonds_of_the_added_Eu": "N at 2.15, N at 2.21, N at 2.24, N at 2.33, N at 2.82, N at 2.88, N at 3.11 Å", "atoms_with_most_spin": [{"atom": "Eu112", "spin": 6.02}, {"atom": "N48", "spin": 0.72, "from_the_added_atom_angstrom": 2.8, "bonds": "Si at 1.75, Si at 1.78, Eu at 2.82 Å"}], "other_minima": [{"uncorrected_energy_over_this_in_hse06_ev": -0.18, "unpaired_electrons": 7, "carriers": "some trapped elsewhere in the film"}, {"uncorrected_energy_over_this_in_hse06_ev": 0.17, "unpaired_electrons": 7}], "unpaired_electrons_tried_in_either_method": [7], "starts": {"HSE06": 4, "r²SCAN": 20}, "largest_force_ev_per_angstrom": 0.037, "relaxed_positions_of_atoms_that_moved_over_0.15_angstrom": {"N3": [5.27, 4.2, 6.14], "N4": [11.15, 0.17, 6.65], "N5": [6.55, 5.34, 7.98], "N6": [0.48, 2.82, 6.89], "N7": [1.57, 10.34, 0.3], "N11": [7.02, 5.81, 5.23], "N12": [8.65, 3.96, 6.82], "N14": [2.67, 9.29, 6.26], "N15": [0.03, 8.21, 5.41], "N16": [10.78, 9.12, 2.42], "N40": [11.06, 6.44, 10.53], "N43": [2.53, 6.44, 5.13], "N44": [4.5, 4.98, 3.89], "N45": [4.94, 7.47, 5.43], "N46": [8.72, 6.79, 7.08], "N47": [2.39, 7.63, 10.24], "N48": [8.95, 7.32, 1.74], "N49": [9.45, 6.17, 4.46], "N52": [6.58, 2.55, 8.21], "N54": [1.79, 6.19, 2.18], "N55": [0.23, 5.37, 6.13], "N61": [7.11, 7.83, 3.5], "N64": [8.35, 1.18, 6.44], "Si65": [0.93, 9.13, 6.48], "Si67": [10.08, 6.65, 5.98], "Si72": [5.36, 5.77, 5.31], "Si73": [10.76, 1.34, 7.94], "Si74": [4.14, 3.64, 5.03], "Si78": [1.46, 6.32, 0.55], "Si80": [1.16, 10.38, 1.97], "Si81": [9.64, 10.29, 2.91], "Si84": [1.3, 7.15, 8.96], "Si87": [7.91, 6.29, 3.84], "Si96": [7.75, 5.41, 6.73], "Si100": [3.17, 6.45, 3.15], "Si106": [3.27, 7.96, 5.25], "Si111": [9.56, -0.17, 6.1], "Eu112": [11.13, 7.31, 3.53]}}, {"charge": "−1", "unpaired_electrons": 6, "carriers": "on or beside the defect", "lowest_of_the_charges_tried_at_fermi_levels": "above 0.37 eV and below 3.13 eV", "formation_energy_in_r2scan_ev": 3.52, "correction_included_in_hse06_ev": -0.17, "bonds_of_the_added_Eu": "N at 2.12, N at 2.21, N at 2.22, N at 2.48, N at 2.57 Å", "atoms_with_most_spin": [{"atom": "Eu112", "spin": 6.03}], "unpaired_electrons_tried_in_either_method": [6], "starts": {"HSE06": 1, "r²SCAN": 20}, "largest_force_ev_per_angstrom": 0.018, "relaxed_positions_of_atoms_that_moved_over_0.15_angstrom": {"N3": [5.24, 4.21, 6.13], "N4": [11.26, 0.11, 6.59], "N6": [0.41, 2.77, 6.85], "N7": [1.59, 10.39, 0.24], "N9": [8.57, 2.02, 2.72], "N10": [9.31, 0.02, 4.46], "N11": [7.02, 5.79, 5.19], "N12": [8.66, 4.02, 6.84], "N14": [2.75, 9.27, 6.27], "N15": [-0.07, 8.35, 5.37], "N16": [10.82, 9.24, 2.38], "N17": [2.67, 3.94, 5.99], "N18": [7.16, 5.23, 2.56], "N26": [4.55, 6.5, 2.02], "N36": [0.49, 3.59, 1.93], "N37": [11.04, 1.09, 2.76], "N38": [0.25, 0.35, 8.81], "N40": [11.07, 6.45, 10.55], "N43": [2.49, 6.49, 5.2], "N44": [4.43, 4.99, 3.89], "N45": [4.97, 7.46, 5.44], "N46": [8.71, 6.82, 7.04], "N47": [2.39, 7.66, 10.23], "N48": [8.91, 7.25, 1.78], "N49": [9.41, 6.16, 4.46], "N54": [1.74, 6.26, 2.19], "N55": [0.21, 5.4, 6.13], "N61": [7.07, 7.82, 3.48], "N64": [8.34, 1.3, 6.42], "Si65": [1.06, 9.12, 6.51], "Si67": [10.05, 6.66, 5.94], "Si69": [6.9, 0.34, 6.08], "Si72": [5.36, 5.76, 5.28], "Si73": [10.59, 1.27, 7.81], "Si74": [4.09, 3.65, 5.04], "Si78": [1.47, 6.34, 0.54], "Si80": [1.18, 10.46, 1.93], "Si81": [9.64, 10.39, 2.84], "Si83": [9.42, 6.96, 10.86], "Si84": [1.3, 7.13, 8.98], "Si87": [7.88, 6.28, 3.75], "Si88": [8.59, 1.65, 4.55], "Si95": [11.24, 2.49, 3.73], "Si96": [7.74, 5.44, 6.69], "Si100": [3.13, 6.48, 3.13], "Si106": [3.31, 7.95, 5.25], "Si110": [0.97, 1.11, 10.15], "Si111": [9.92, -0.68, 5.86], "Eu112": [10.89, 7.32, 3.28]}}, {"charge": "−2", "unpaired_electrons": 7, "carriers": "on or beside the defect", "lowest_of_the_charges_tried_at_fermi_levels": "above 3.13 eV", "formation_energy_in_r2scan_ev": 5.72, "correction_included_in_hse06_ev": 0.11, "bonds_of_the_added_Eu": "N at 2.21, N at 2.28, N at 2.33, N at 2.55, N at 2.72, N at 3.02 Å", "atoms_with_most_spin": [{"atom": "Eu112", "spin": 6.83}], "unpaired_electrons_tried_in_either_method": [7], "starts": {"HSE06": 1, "r²SCAN": 15}, "largest_force_ev_per_angstrom": 0.009, "relaxed_positions_of_atoms_that_moved_over_0.15_angstrom": {"N3": [5.23, 4.21, 6.11], "N4": [11.27, 0.12, 6.6], "N6": [0.41, 2.77, 6.85], "N7": [1.63, 10.41, 0.22], "N10": [9.32, 0.01, 4.45], "N11": [7.02, 5.79, 5.14], "N12": [8.65, 4.02, 6.82], "N14": [2.76, 9.28, 6.26], "N15": [-0.07, 8.36, 5.42], "N16": [10.8, 9.23, 2.26], "N17": [2.66, 3.94, 5.99], "N18": [7.18, 5.2, 2.55], "N26": [4.63, 6.51, 2.0], "N33": [2.04, 2.5, 10.03], "N37": [11.03, 1.07, 2.76], "N38": [0.24, 0.36, 8.81], "N40": [11.06, 6.43, 10.57], "N43": [2.49, 6.5, 5.3], "N44": [4.41, 5.02, 3.87], "N45": [4.98, 7.46, 5.45], "N46": [8.71, 6.82, 7.03], "N47": [2.38, 7.65, 10.26], "N48": [8.85, 7.22, 1.8], "N49": [9.41, 6.12, 4.47], "N52": [6.56, 2.61, 8.23], "N54": [1.85, 6.12, 2.19], "N55": [0.21, 5.4, 6.15], "N61": [7.06, 7.82, 3.47], "N64": [8.34, 1.3, 6.41], "Si65": [1.06, 9.11, 6.53], "Si67": [10.06, 6.65, 5.91], "Si69": [6.91, 0.33, 6.07], "Si70": [1.94, 5.46, 6.46], "Si72": [5.37, 5.77, 5.27], "Si73": [10.59, 1.27, 7.81], "Si74": [4.07, 3.67, 5.03], "Si78": [1.47, 6.32, 0.58], "Si80": [1.16, 10.44, 1.9], "Si81": [9.66, 10.33, 2.83], "Si83": [9.42, 6.96, 10.89], "Si84": [1.29, 7.13, 9.01], "Si88": [8.6, 1.64, 4.54], "Si96": [7.75, 5.46, 6.65], "Si100": [3.21, 6.44, 3.07], "Si106": [3.32, 7.93, 5.26], "Si110": [0.97, 1.11, 10.14], "Si111": [9.94, -0.68, 5.86], "Eu112": [11.06, 7.33, 3.37]}}]}